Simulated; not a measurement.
{"formula": "CaAl2Ge2", "space_group": "P-3m1", "property": "Bader charges", "method": {"name": "r²SCAN, with Bader's analysis of the density", "program": "our DFT code", "known_error": "In our tests on over 100 crystals, our DFT code's and VASP's mean charges of an element differed by 0.01 e in the median, and by about 0.3 e at most, in perchlorates, where our DFT code's match a calculation with all the electrons."}, "notes": ["A Bader charge is not an oxidation state: in a salt it's usually smaller, and in an alloy it also counts how the atoms share the space.", "Our own script averages the atoms' charges, and gives any maximum of the density on a bond between two like atoms of a non-metal or metalloid to those atoms.", "Electrons between the atoms, as in an electride, count as an atom's unless the density has a maximum there."], "caution": "The crystal's structure or ground state is in some doubt; see the notes after the results.", "structure": {"cell": {"a": 4.169, "c": 7.149}, "sites": [["Ca", "1a", 0, 0, 0], ["Al", "2d", "1/3", "2/3", 0.3722], ["Ge", "2d", "1/3", "2/3", 0.7386]], "relaxed_in": "r²SCAN", "starting_structure": "a measured one from the Crystallography Open Database"}, "values": {"mean_charges_e": {"Ca": 1.41, "Al": 1.79, "Ge": -2.5}, "mean_basin_volumes_Å3": {"Ca": 14.3, "Al": 9.0, "Ge": 37.6}}, "ground_state": {"method": "r²SCAN", "program": "our DFT code", "energy_above_hull_meV_per_atom": 0, "magnetic_order": "none"}, "notes_on_the_results": {"notes": ["The remaining notes are on the crystal's structure and ground state.", "The ground state's bands, in r²SCAN, touch or overlap only slightly, and that functional can close a real gap."]}, "run_times": {"this_property": ["Our DFT code, r²SCAN single point with Bader charges (5 atoms, 972 k-points): 9 s on 4 vCPUs (Intel Xeon)."]}}